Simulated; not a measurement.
{"formula": "PtAuAl2", "space_group": "P4mm", "property": "relaxed structure and formation energy", "method": {"name": "r²SCAN", "program": "dft", "known_error": "On alloys and other crystals with few anions or none in our tests, it missed measured formation enthalpies by 0.05 eV per atom and volumes by 1.5% on average. Its competing phases and elements may have used any of our builds. Put on one zero, their energies agreed within 0.13 meV per atom in nine of ten, but about one magnetic run in fifty ended in another state."}, "notes": ["A learned potential took the relaxation's first steps, and DFT finished it. No distortion of lower symmetry was looked for, except any that an order of spins or orbitals brings, so the crystal may be unstable against one.", "The values with spin–orbit coupling rest on a further run, with no atom moved. All the others leave it out.", "The hull is built from a list of measured and predicted phases of these elements, in the same method. Most of those were relaxed by a learned potential and then loosely by DFT, which in a few left the potential's cell as it was.", "In our tests the cohesive energies of 22 transition metals missed by 0.4 eV per atom on average, and a compound carries its elements' errors in proportion.", "The states at the Fermi level are averaged over about 0.1 eV.", "A label such as Al1 counts that element's sites, in the structure's order.", "The formation energy is relative to fcc Pt, fcc Au and fcc Al.", "Our list of phases has no other structure of this formula, so none was compared."], "values": {"formation_energy_eV_per_atom": -0.711, "energy_above_hull_meV_per_atom": 87, "cohesive_energy_eV_per_atom": 4.78, "band_gap_eV": 0.0, "states_at_fermi_level_per_eV_per_atom": 0.26, "unenhanced_sommerfeld_coefficient_mJ_per_K2_per_mol_of_atoms": 0.61, "density_g_per_cm3": 11.75, "volume_Å3_per_atom": 15.75, "magnetic_order": "none", "formation_energy_with_spin_orbit_eV_per_atom": -0.706, "band_gap_with_spin_orbit_eV": 0.0, "states_at_fermi_level_with_spin_orbit_per_eV_per_atom": 0.27, "dimensions_of_bonding": 3, "is_polar": true, "nearest_neighbours_Å": {"Pt–Al": 2.52, "Au–Al": 2.61}, "neighbours": {"Pt": "6 Al (1 at 2.52, 4 at 2.59 and 1 at 2.76 Å) and 4 Au at 3.04 Å", "Au": "6 Al (1 at 2.61, 4 at 2.62 and 1 at 2.67 Å) and 4 Pt at 3.04 Å", "Al1": "2 Pt at 2.52 and 2.76 Å, 4 Au at 2.62 Å and 4 Al at 2.95 Å", "Al2": "4 Pt at 2.59 Å, 2 Au at 2.61 and 2.67 Å and 4 Al at 2.95 Å"}, "shortest_distances_of_other_pairs_Å": {"Pt–Pt": 3.45, "Au–Au": 3.45}, "lowest_mixture_of_other_formulas": [{"formula": "Pt2Al3", "space_group": "P-3m1", "share_of_atoms": 0.625, "formation_energy_eV_per_atom": -1.083, "structure_is_from": "the Materials Project"}, {"formula": "Au7Al4", "space_group": "P2_1/m", "share_of_atoms": 0.25, "formation_energy_eV_per_atom": -0.349, "structure_is_from": "our own calculations"}, {"formula": "Au8Al3", "space_group": "R-3c", "share_of_atoms": 0.125, "formation_energy_eV_per_atom": -0.274, "structure_is_from": "the Materials Project"}], "energy_above_that_mixture_meV_per_atom": 87}, "structure": {"cell": {"a": 3.454, "c": 5.283}, "sites": [["Pt", "1a", 0, 0, 0], ["Au", "1b", 0.5, 0.5, 0.3413], ["Al", "1a", 0, 0, 0.5229], ["Al", "1b", 0.5, 0.5, 0.8362]], "relaxed_in": "r²SCAN", "before_relaxation": {"source": "a calculated one from the Alexandria database", "space_group": "P4mm", "cell": {"a": 3.478, "c": 5.325}, "sites": [["Pt", "1a", 0, 0, 0], ["Au", "1b", 0.5, 0.5, 0.3413], ["Al", "1a", 0, 0, 0.5238], ["Al", "1b", 0.5, 0.5, 0.835]]}}, "notes_on_the_results": {"notes": ["No lower state came from starting with parallel spins."]}, "run_times": {"relaxation_and_ground_state": ["The learned potential PET-MAD, first guess at the structure, which DFT may not use (4 atoms): 12 s on 4 vCPUs (AMD EPYC).", "r²SCAN single point, 4 runs (4 atoms): from 7 s (490 k-points, light settings) to 13 s (490 k-points, spin-polarised, light settings) on 4 vCPUs (Intel Xeon), summing to 40 s.", "r²SCAN relaxation (4 atoms, 576 k-points, 5 steps): 14 s on 4 vCPUs (Intel Xeon).", "r²SCAN relaxation (4 atoms, 3,388 k-points, 6 steps): 9 s on 16 vCPUs (AMD EPYC).", "r²SCAN single point with band energies (4 atoms, 640 k-points, bands at 292 k-points): 14 s on 4 vCPUs (Intel Xeon).", "r²SCAN single point with density of states (4 atoms, 3,179 k-points): 29 s on 4 vCPUs (Intel Xeon).", "r²SCAN+SOC single point with density of states (4 atoms, 3,179 k-points): 14 s on 16 vCPUs (AMD EPYC).", "Together these used 13 vCPU-minutes."]}}